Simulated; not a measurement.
{"series": "The ions of RuOₙI, in the gas", "what_changes": "the number of O ligands, n", "about": "These values are gathered from the members' own records, and the series may have further members that aren't given here. A pair of members is compared in the methods that have both. The methods disagree on it if two put it in opposite orders, each by more than any stated margin, and it's otherwise too close to tell if one is within that margin. Signs are counted likewise. A percentage is null where the mean size is within the margin. Agreement between methods doesn't show that they're right.", "quantities": [{"quantity": "the vertical ionisation energy, in eV", "methods_and_checks": ["Single points in PySCF, in a triple-zeta basis with diffuse functions (quadruple zeta for CCSD(T)), on ωB97X-D3(BJ) structures, with a shared spin–orbit shift and, unless the value is vertical, zero-point energy. A member may never have been made. The check that follows covers only the members that are marked as within it. On 24 measured vertical ionisation energies of transition metals' compounds (d⁰ and d¹⁰ halides and oxides, metallocenes and two carbonyls), ωB97M-V is off by a mean of 0.22 eV (2.3%), which passes the limit of 5% that was set beforehand, as do its trends."], "members": [{"member": "RuI", "ωB97M-V": 8.0, "PBE0-D3(BJ)": 7.74, "r²SCAN-D4": 7.66, "B2GP-PLYP-D3(BJ)": 7.8, "CCSD(T)": 7.76}, {"member": "RuOI", "note": "In ωB97M-V, RuOI⁺ at the neutral's structure is a mixture of spins (⟨S²⟩ is 2.77, against 2.00 for a pure triplet), and no energy is corrected for that. The run of RuOI⁺ at the neutral's structure with spin–orbit coupling didn't converge in its own spin, so its values lack that shift. Its own record has more doubts.", "ωB97M-V": 9.24, "PBE0-D3(BJ)": 9.11, "r²SCAN-D4": 8.9, "B2GP-PLYP-D3(BJ)": 9.21, "CCSD(T)": 9.13}, {"member": "RuO2I", "ωB97M-V": 9.86, "PBE0-D3(BJ)": 9.72, "r²SCAN-D4": 9.52, "B2GP-PLYP-D3(BJ)": 9.6, "CCSD(T)": 9.66}], "agreement": {"margin": 0.05, "all methods": {"on_each_member's_sign": {"agree": 3, "disagree": 0}, "on_each_pair's_order": {"agree": 3, "disagree": 0}}, "PBE0-D3(BJ) against ωB97M-V": {"on_each_member's_sign": {"agree": 3, "disagree": 0}, "on_each_pair's_order": {"agree": 3, "disagree": 0}, "mean_difference": -0.177, "mean_absolute_difference_as_percent_of_the_mean_size": 2.0, "mean_absolute_difference_in_changes_between_members_as_percent_of_their_mean_size": 7.0}, "r²SCAN-D4 against ωB97M-V": {"on_each_member's_sign": {"agree": 3, "disagree": 0}, "on_each_pair's_order": {"agree": 3, "disagree": 0}, "mean_difference": -0.34, "mean_absolute_difference_as_percent_of_the_mean_size": 3.8, "mean_absolute_difference_in_changes_between_members_as_percent_of_their_mean_size": 0.0}, "B2GP-PLYP-D3(BJ) against ωB97M-V": {"on_each_member's_sign": {"agree": 3, "disagree": 0}, "on_each_pair's_order": {"agree": 3, "disagree": 0}, "mean_difference": -0.163, "mean_absolute_difference_as_percent_of_the_mean_size": 1.8, "mean_absolute_difference_in_changes_between_members_as_percent_of_their_mean_size": 12.4}, "CCSD(T) against ωB97M-V": {"on_each_member's_sign": {"agree": 3, "disagree": 0}, "on_each_pair's_order": {"agree": 3, "disagree": 0}, "mean_difference": -0.183, "mean_absolute_difference_as_percent_of_the_mean_size": 2.0, "mean_absolute_difference_in_changes_between_members_as_percent_of_their_mean_size": 7.0}}}, {"quantity": "the adiabatic ionisation energy, in eV", "methods_and_checks": ["Single points in PySCF, in a triple-zeta basis with diffuse functions (quadruple zeta for CCSD(T)), on ωB97X-D3(BJ) structures, with a shared spin–orbit shift and, unless the value is vertical, zero-point energy. A member may never have been made. Each ion has the lowest form that any start reached. Other isomers weren't searched for, and may lie lower. The check that follows covers only the members that are marked as within it. On 23 measured adiabatic ionisation energies of transition metals' compounds (small oxides, carbonyls, Cp compounds and three monofluorides), ωB97M-V is off by a mean of 0.22 eV (2.9%), which passes the limit of 5% that was set beforehand, as do its trends."], "members": [{"member": "RuI", "ωB97M-V": 7.99, "PBE0-D3(BJ)": 7.74, "r²SCAN-D4": 7.66, "B2GP-PLYP-D3(BJ)": 7.79, "CCSD(T)": 7.77}, {"member": "RuOI", "note": "The methods disagree on the spin of RuOI⁺: the quintet is lower in r²SCAN-D4, by up to 0.09 eV. The relaxed RuOI⁺ is taken as the singlet in every method. The doublet of RuOI lies too close to its quartet to be sure of its spin. Its own record has more doubts.", "ωB97M-V": 8.93, "PBE0-D3(BJ)": 8.96, "r²SCAN-D4": 8.9, "B2GP-PLYP-D3(BJ)": 8.78, "CCSD(T)": 8.76}, {"member": "RuO2I", "note": "In B2GP-PLYP-D3(BJ) the adiabatic ionisation energy is above the vertical one, by up to 0.13 eV in electronic energy, which a method's own lowest structures and states couldn't give. These are single points on ωB97X-D3(BJ)'s, so at least one of the two values is poor there. The singlet of RuO2I⁺ lies too close to its triplet to be sure of its spin.", "ωB97M-V": 9.83, "PBE0-D3(BJ)": 9.72, "r²SCAN-D4": 9.55, "B2GP-PLYP-D3(BJ)": 9.73, "CCSD(T)": 9.73}], "agreement": {"margin": 0.05, "all methods": {"on_each_member's_sign": {"agree": 3, "disagree": 0}, "on_each_pair's_order": {"agree": 3, "disagree": 0}}, "PBE0-D3(BJ) against ωB97M-V": {"on_each_member's_sign": {"agree": 3, "disagree": 0}, "on_each_pair's_order": {"agree": 3, "disagree": 0}, "mean_difference": -0.11, "mean_absolute_difference_as_percent_of_the_mean_size": 1.5, "mean_absolute_difference_in_changes_between_members_as_percent_of_their_mean_size": 15.2}, "r²SCAN-D4 against ωB97M-V": {"on_each_member's_sign": {"agree": 3, "disagree": 0}, "on_each_pair's_order": {"agree": 3, "disagree": 0}, "mean_difference": -0.213, "mean_absolute_difference_as_percent_of_the_mean_size": 2.4, "mean_absolute_difference_in_changes_between_members_as_percent_of_their_mean_size": 16.3}, "B2GP-PLYP-D3(BJ) against ωB97M-V": {"on_each_member's_sign": {"agree": 3, "disagree": 0}, "on_each_pair's_order": {"agree": 3, "disagree": 0}, "mean_difference": -0.15, "mean_absolute_difference_as_percent_of_the_mean_size": 1.7, "mean_absolute_difference_in_changes_between_members_as_percent_of_their_mean_size": 5.4}, "CCSD(T) against ωB97M-V": {"on_each_member's_sign": {"agree": 3, "disagree": 0}, "on_each_pair's_order": {"agree": 3, "disagree": 0}, "mean_difference": -0.163, "mean_absolute_difference_as_percent_of_the_mean_size": 1.8, "mean_absolute_difference_in_changes_between_members_as_percent_of_their_mean_size": 6.5}}}, {"quantity": "the adiabatic electron affinity, in eV", "methods_and_checks": ["Single points in PySCF, in a triple-zeta basis with diffuse functions (quadruple zeta for CCSD(T)), on ωB97X-D3(BJ) structures, with a shared spin–orbit shift and, unless the value is vertical, zero-point energy. A member may never have been made. Each ion has the lowest form that any start reached. Other isomers weren't searched for, and may lie lower. The check that follows covers only the members that are marked as within it. On 36 measured adiabatic electron affinities of transition metals' compounds (mostly oxides and carbonyls, with only two halides), ωB97M-V is off by a mean of 0.20 eV (9.8%), which passes the limit of 12% that was set beforehand, as do its trends."], "members": [{"member": "RuI", "ωB97M-V": 1.45, "PBE0-D3(BJ)": 1.56, "r²SCAN-D4": 1.65, "B2GP-PLYP-D3(BJ)": 1.55, "CCSD(T)": 1.68}, {"member": "RuOI", "note": "The doublet of RuOI lies too close to its quartet to be sure of its spin.", "ωB97M-V": 2.66, "PBE0-D3(BJ)": 2.55, "r²SCAN-D4": 2.44, "B2GP-PLYP-D3(BJ)": 2.45, "CCSD(T)": 2.59}, {"member": "RuO2I", "ωB97M-V": 3.61, "PBE0-D3(BJ)": 3.33, "r²SCAN-D4": 3.07, "B2GP-PLYP-D3(BJ)": 3.19, "CCSD(T)": 3.41}], "agreement": {"margin": 0.05, "all methods": {"on_each_member's_sign": {"agree": 3, "disagree": 0}, "on_each_pair's_order": {"agree": 3, "disagree": 0}}, "PBE0-D3(BJ) against ωB97M-V": {"on_each_member's_sign": {"agree": 3, "disagree": 0}, "on_each_pair's_order": {"agree": 3, "disagree": 0}, "mean_difference": -0.0933, "mean_absolute_difference_as_percent_of_the_mean_size": 6.5, "mean_absolute_difference_in_changes_between_members_as_percent_of_their_mean_size": 18.1}, "r²SCAN-D4 against ωB97M-V": {"on_each_member's_sign": {"agree": 3, "disagree": 0}, "on_each_pair's_order": {"agree": 3, "disagree": 0}, "mean_difference": -0.187, "mean_absolute_difference_as_percent_of_the_mean_size": 12.4, "mean_absolute_difference_in_changes_between_members_as_percent_of_their_mean_size": 34.3}, "B2GP-PLYP-D3(BJ) against ωB97M-V": {"on_each_member's_sign": {"agree": 3, "disagree": 0}, "on_each_pair's_order": {"agree": 3, "disagree": 0}, "mean_difference": -0.177, "mean_absolute_difference_as_percent_of_the_mean_size": 9.5, "mean_absolute_difference_in_changes_between_members_as_percent_of_their_mean_size": 24.1}, "CCSD(T) against ωB97M-V": {"on_each_member's_sign": {"agree": 3, "disagree": 0}, "on_each_pair's_order": {"agree": 3, "disagree": 0}, "mean_difference": -0.0133, "mean_absolute_difference_as_percent_of_the_mean_size": 6.5, "mean_absolute_difference_in_changes_between_members_as_percent_of_their_mean_size": 19.9}}}, {"quantity": "the peak of the total cross section for ionisation by electrons, in Å²", "methods_and_checks": ["The binary-encounter-Bethe (BEB) model, on PySCF's Hartree–Fock orbitals with its threshold moved to DFT's ionisation energy, or on G₀W₀'s levels from ωB97X-D3(BJ). Both have core potentials beyond Ne. On 1 measured peak cross section of a transition metal's compound, BEB on Hartree–Fock's levels is off by 0.30 Å² (2.0%), but that is too few to judge."], "members": [{"member": "RuI", "note": "Hartree–Fock settled in another electronic state than DFT's, so the sum on its levels is rougher than usual.", "BEB on Hartree–Fock's levels": 11.9}, {"member": "RuOI", "note": "The doublet of RuOI lies too close to its quartet to be sure of its spin.", "BEB on Hartree–Fock's levels": 11.0, "BEB on G₀W₀'s levels": 12.6}, {"member": "RuO2I", "note": "Hartree–Fock settled in another electronic state than DFT's, so the sum on its levels is rougher than usual.", "BEB on Hartree–Fock's levels": 11.3, "BEB on G₀W₀'s levels": 12.7}], "agreement": {"BEB on G₀W₀'s levels against BEB on Hartree–Fock's levels": {"on_each_member's_sign": {"agree": 2, "disagree": 0}, "on_each_pair's_order": {"agree": 1, "disagree": 0}, "mean_difference": 1.5, "mean_absolute_difference_as_percent_of_the_mean_size": 13.5, "mean_absolute_difference_in_changes_between_members_as_percent_of_their_mean_size": 66.7}}}, {"quantity": "the mean static electronic polarisability, in Å³", "methods_and_checks": ["ωB97M-V without its VV10 term, in PySCF, with all electrons in x2c-TZVPPall and diffuse functions. The polarisability is the electronic part alone, from the dipole in small static fields. The check that follows covers only the members that are marked as within it. On 16 measured polarisabilities (of hydrides, halides, three metallocenes and OsO4), ωB97M-V is off by a mean of 0.31 Å³ (3.6%), which passes the limit of 6% that was set beforehand, as do its trends."], "members": [{"member": "RuI", "ωB97M-V": 15.7}, {"member": "RuOI", "note": "The doublet of RuOI lies too close to its quartet to be sure of its spin.", "ωB97M-V": 11.8}, {"member": "RuO2I", "ωB97M-V": 11.9}]}]}